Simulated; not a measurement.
{"formula": "CoPt2Cu", "space_group": "P4/mmm", "property": "relaxed structure and formation energy", "method": {"name": "r²SCAN", "program": "our DFT code", "known_error": "On magnetic metals in our tests, it missed measured formation enthalpies by 0.08 eV per atom and volumes by 2% on average. Its competing phases and elements may have used any of our builds. Put on one zero, their energies agreed within 0.13 meV per atom in nine of ten, but about one magnetic run in fifty ended in another state."}, "notes": ["A learned potential took the relaxation's first steps, and DFT finished it. No distortion of lower symmetry was looked for, except any that an order of spins or orbitals brings, so the crystal may be unstable against one.", "The values with spin–orbit coupling rest on a further run, with no atom moved and the spins started along c. All the others leave it out. In our tests on six compounds, our DFT code and VASP differed by 0.01 eV per atom on average in the coupling's effect on the formation energy.", "The hull is built from a list of measured and predicted phases of these elements, in the same method. Most of those were relaxed by a learned potential and then loosely by DFT, which in a few left the potential's cell as it was.", "In our tests the cohesive energies of 22 transition metals missed by 0.4 eV per atom on average, and a compound carries its elements' errors in proportion.", "The states at the Fermi level are averaged over about 0.1 eV.", "The formation energy is relative to ferromagnetic fcc Co (lower in r²SCAN than its usual form), fcc Pt and fcc Cu.", "Our list of phases has no other structure of this formula, so none was compared.", "r²SCAN puts the magnetic metals Cr, Fe and Co too low in energy beside many of their compounds, so one that has been made can seem unstable, most of all where that element is among its competing phases. In our tests, the formation energies of CoSb, Co₂P, Zr₂Co, HfCo₂, FeGe, FeSi and Cr₃Si lay about 0.1 to 0.2 eV per atom above measured ones, but those of Pt's alloys with Cr or Fe (CrPt₃, FePt, FePt₃ and Fe₃Pt) lay about as far below.", "r²SCAN can give a metal moments that are too large, or that the real one lacks, and can choose the wrong order."], "structure": {"cell": {"a": 2.722, "c": 7.23}, "sites": [["Co", "1a", 0, 0, 0], ["Pt", "2h", 0.5, 0.5, 0.247], ["Cu", "1b", 0, 0, 0.5]], "relaxed_in": "r²SCAN", "before_relaxation": {"source": "a calculated one from the Alexandria database", "space_group": "P4/mmm", "cell": {"a": 2.735, "c": 7.352}, "sites": [["Co", "1a", 0, 0, 0], ["Pt", "2h", 0.5, 0.5, 0.2446], ["Cu", "1b", 0, 0, 0.5]]}}, "values": {"formation_energy_eV_per_atom": -0.17, "energy_above_hull_meV_per_atom": 0, "cohesive_energy_eV_per_atom": 5.17, "band_gap_eV": 0.0, "states_at_fermi_level_per_eV_per_atom": 0.64, "unenhanced_sommerfeld_coefficient_mJ_per_K2_per_mol_of_atoms": 1.51, "density_g_per_cm3": 15.89, "volume_Å3_per_atom": 13.39, "magnetic_order": "ferromagnetic", "kind_of_order_is_decided_in_this_method": true, "net_moment_μB_per_formula_unit": 2.66, "formation_energy_with_spin_orbit_eV_per_atom": -0.157, "band_gap_with_spin_orbit_eV": 0.0, "states_at_fermi_level_with_spin_orbit_per_eV_per_atom": 0.64, "dimensions_of_bonding": 3, "is_polar": false, "nearest_neighbours_Å": {"Co–Pt": 2.63, "Pt–Cu": 2.66}, "neighbours": {"Co": "8 Pt at 2.63 Å and 4 Co at 2.72 Å [cuboctahedron]", "Pt": "4 Co at 2.63 Å, 4 Cu at 2.66 Å and 4 Pt at 2.72 Å [cuboctahedron]", "Cu": "8 Pt at 2.66 Å and 4 Cu at 2.72 Å [cuboctahedron]"}, "shortest_distances_of_other_pairs_Å": {"Co–Cu": 3.62}, "lowest_mixture_of_other_formulas": [{"formula": "PtCu", "space_group": "R-3m", "share_of_atoms": 0.5, "formation_energy_eV_per_atom": -0.184, "structure_is_from": "the Materials Project"}, {"formula": "CoPt2", "space_group": "I4/mmm", "share_of_atoms": 0.3, "formation_energy_eV_per_atom": -0.152, "structure_is_from": "Alexandria"}, {"formula": "Co3Pt", "space_group": "P6_3/mmc", "share_of_atoms": 0.2, "formation_energy_eV_per_atom": -0.117, "structure_is_from": "the Materials Project"}], "energy_above_that_mixture_meV_per_atom": -9}, "notes_on_the_results": {"notes": ["The relaxed crystal is itself among the listed phases, one from Alexandria."]}, "run_times": {"relaxation_and_ground_state": ["The learned potential PET-OMat, first guess at the structure, which DFT may not use (4 atoms): 7 s on 4 vCPUs (AMD EPYC).", "Our DFT code, r²SCAN single point, 15 runs: from 6 s (4 atoms, 588 k-points, light settings) to 43 s (16 atoms, 162 k-points, spin-polarised, light settings) on 4 vCPUs (AMD EPYC), summing to 3.5 min.", "Our DFT code, r²SCAN single point, 5 runs (spin-polarised): from 15 s (8 atoms, 800 k-points) to 55 s (16 atoms, 1,156 k-points) on 16 vCPUs, summing to 2.2 min.", "Our DFT code, r²SCAN relaxation (4 atoms, 726 k-points, spin-polarised, 5 steps): 15 s on 4 vCPUs (AMD EPYC).", "Our DFT code, r²SCAN relaxation, 5 runs (spin-polarised): from 16 s (8 atoms, 360 k-points, 5 steps) to 70 s (16 atoms, 1,156 k-points, 4 steps) on 16 vCPUs (AMD EPYC), summing to 2.5 min.", "Our DFT code, r²SCAN single point with band energies (4 atoms, 4,624 k-points, bands at 355 k-points, spin-polarised): 18 s on 16 vCPUs (AMD EPYC).", "Our DFT code, r²SCAN single point with density of states (4 atoms, 3,200 k-points, spin-polarised): 14 s on 16 vCPUs (AMD EPYC).", "Our DFT code, r²SCAN+SOC single point with density of states (4 atoms, 3,200 k-points): 31 s on 16 vCPUs (AMD EPYC).", "Together these used 1.8 vCPU-hours."]}}